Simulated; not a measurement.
{"material": "amorphous SiO₂/largely crystalline HfO₂ with an oxide layer of B", "family": "dipole layers between amorphous silica and largely crystalline hafnia", "design": {"dopant": "B", "codopant": null, "share": 50}, "added_cations_1e14_per_cm2": {"B": 7.26}, "method": "Learned potentials made this structure. NEP89 quenched the two films, and PET-MAD relaxed them, and then, with every mass set to 25 u, melted the middle of the stack at 5000 K, held it at 3200 K for 4.5 ps, cooled it to 1400 K in 9 ps and then to 100 K, and relaxed it. r²SCAN at 500 eV (PAW, Γ point, dipole correction) then relaxed it for up to 12 steps, towards 0.12 eV/Å. Atoms tagged 0 stayed where the potentials put them, and those tagged 2 moved as one body. A threshold shift is the vacuum step of a blank, which is the same stack with a layer of HfO₂, less this stack's.", "check_against_measurements": "This method missed its check: for six elements, differences between mean shifts were 0.32 V off, where 0.25 was allowed and predicting no change gives 0.44. That supports a large change's direction, and not its size. The other quantities are unchecked. No measured shift was compared for B.", "limits": "There is no silicon channel, gate metal or fixed charge, and the layer was put at the interface by hand. The potentials have no explicit long-range electrostatics. PET-MAD's energies favour large dipoles more than r²SCAN's do, so it probably exaggerates differences between layers. The slab's free faces can set its gap.", "note": "This is one small glass. Its step scatters by about 0.8 V from glass to glass, so only the mean of many is a prediction. A state's shares are as the DFT code divides it among the atoms, and another division would give other shares.", "caution": "Some of these results are doubtful; see the notes after them.", "zero_of_the_shifts": "The blank only adds HfO₂ to HfO₂, which should shift nothing, yet its vacuum step lies 0.26 ± 0.05 V from that of the stack with no layer, for an unknown cause. So the zero of these shifts is unsure by about that much, and those from the blank were mostly more negative than the measured ones. This layer's mean shift is negative from the blank and positive from the stack with no layer, so the calculation doesn't show which way it moves a threshold.", "threshold_shift_of_all_cells_V": {"mean": -0.07, "standard_error": 0.08, "cells": 127, "mean_from_the_stack_with_no_layer": 0.189}, "r2SCAN": {"vacuum_step_hafnia_less_silica_eV": -0.6, "slab_gap_eV": 4.57, "highest_filled_state_shares": {"O": 0.95, "Si": 0.0, "Hf": 0.04, "B": 0.0}, "lowest_empty_state_shares": {"O": 0.4, "Si": 0.0, "Hf": 0.6, "B": 0.0}, "threshold_shift_V": -0.92, "largest_force_left_eV_per_angstrom": 0.747, "dopants": {"B": {"effective_coordination_number": 2.87, "oxygen_bond_angstrom": 1.363, "share_of_its_oxygens_on_Si": 0.38, "share_of_its_oxygens_on_Hf": 0.52}}, "Si_O_Si_bridges": 43, "oxygens_on_one_Si": 10, "O_O_bonds": 0}, "structure_from_the_learned_potentials": {"cell_angstrom": [10.5, 10.5, 29.0], "elements": "O Si O Si O O O Si O O Si Si O O Si Si O Si O Si O O O O O O Si O O Si Si O Si O O O O O O O O O Si O Si Si Si Si O O O O O O O O Si Si O O O O Si Si O O Si O O O O Si O O Hf O Hf O O O O O O O Hf Hf O Hf O O O O O O O O O O O Hf O Hf O O O Hf Hf O Hf O Hf O O O O Hf O O O O O Hf Hf Hf O Hf O Hf O O O O O Hf Hf O Hf Hf Hf O Hf O Hf O O B O O B B O B O B O O O O O O B O B B", "tags": "10011010111001110001011000111001110010000001100101111000100010110011111012112111111111122212211122222221211122212221212122211111222121122221112211111111111111111111", "positions_angstrom": [[4.641, 0.414, 11.815], [8.084, 5.656, 6.79], [2.458, 1.23, 7.986], [0.526, 1.435, 12.15], [4.065, 6.372, 10.196], [4.621, 7.228, 5.695], [2.413, 3.011, 10.053], [8.967, 0.831, 7.374], [3.586, 8.704, 11.474], [6.117, 7.967, 10.662], [2.727, 3.259, 11.613], [7.81, 8.662, 6.991], [7.625, 8.585, 8.624], [8.362, 6.659, 10.776], [3.222, 7.133, 11.384], [6.584, 9.19, 9.709], [8.011, 5.58, 8.418], [2.859, 3.557, 5.957], [8.404, 7.239, 6.463], [7.151, 7.199, 11.664], [5.014, 1.647, 7.432], [3.312, 6.593, 12.908], [9.686, 2.291, 11.794], [6.356, 9.006, 6.359], [0.539, 3.223, 8.154], [4.599, 8.04, 8.158], [5.346, 1.835, 11.492], [9.616, 4.453, 10.443], [10.281, 2.495, 17.9], [5.016, 5.669, 6.109], [3.93, 6.607, 8.584], [7.292, 10.227, 10.784], [1.216, 7.378, 9.392], [2.315, 4.734, 12.028], [9.648, 1.973, 6.425], [4.716, 5.544, 7.687], [0.993, 0.664, 10.791], [10.43, 6.488, 9.142], [6.643, 5.344, 6.025], [5.637, 10.237, 8.948], [2.336, 6.854, 8.342], [2.965, 3.714, 7.568], [6.07, 1.26, 8.58], [6.614, 1.826, 12.511], [3.834, 9.776, 12.632], [10.417, 3.417, 6.636], [4.815, 8.59, 6.629], [8.323, 9.716, 11.899], [9.85, 0.458, 8.668], [9.682, 9.536, 11.085], [8.224, 0.292, 13.243], [1.8, 2.321, 12.546], [1.673, 7.119, 10.912], [3.967, 4.629, 5.362], [7.546, 1.38, 7.932], [0.984, 8.976, 9.234], [3.239, 9.939, 14.956], [3.644, 0.997, 6.844], [3.87, 9.921, 6.414], [9.304, 4.615, 6.405], [4.307, 3.009, 11.878], [1.226, 3.705, 5.653], [9.083, 5.761, 9.653], [9.233, 3.856, 11.912], [8.76, 9.914, 6.586], [3.258, 1.998, 5.597], [0.108, 10.167, 9.867], [4.416, 9.1, 14.04], [5.85, 2.08, 9.969], [6.46, 6.104, 12.604], [7.817, 8.367, 12.602], [2.073, 2.758, 8.52], [1.925, 0.209, 19.001], [3.335, 9.13, 21.816], [8.601, 3.5, 17.981], [8.556, 7.587, 20.02], [1.583, 8.015, 22.102], [1.528, 7.938, 19.865], [3.238, 5.375, 17.632], [9.903, 6.769, 15.445], [3.664, 2.614, 17.822], [6.528, 7.196, 17.973], [4.916, 5.437, 19.574], [6.841, 4.189, 18.777], [3.385, 1.562, 19.43], [3.366, 6.693, 19.426], [4.26, 0.435, 15.765], [10.334, 0.102, 23.205], [8.582, 4.2, 23.631], [5.081, 4.2, 23.638], [3.482, 8.242, 18.055], [8.585, 1.394, 23.58], [1.585, 9.454, 23.628], [4.907, 0.204, 19.15], [7.466, 1.755, 17.657], [1.63, 2.535, 20.034], [10.333, 9.13, 21.815], [8.582, 9.452, 23.63], [5.083, 6.643, 23.581], [3.335, 5.35, 23.207], [10.33, 1.353, 21.62], [3.335, 0.099, 23.207], [1.58, 6.644, 23.574], [8.761, 8.555, 16.441], [1.579, 1.396, 23.577], [0.084, 1.366, 19.423], [10.28, 6.708, 19.495], [0.986, 4.725, 16.864], [6.833, 0.1, 23.207], [3.336, 3.88, 21.816], [8.582, 2.764, 22.105], [7.315, 9.942, 18.908], [6.829, 3.881, 21.817], [3.335, 1.353, 21.625], [5.084, 9.451, 23.634], [0.038, 4.994, 15.103], [6.828, 6.604, 21.625], [10.108, 10.223, 18.228], [6.831, 9.132, 21.815], [8.618, 2.262, 19.944], [10.333, 6.602, 21.62], [8.582, 8.015, 22.104], [6.832, 5.349, 23.209], [1.579, 9.102, 17.924], [5.065, 7.914, 20.05], [8.394, 10.353, 17.151], [6.942, 4.441, 14.205], [5.545, 8.902, 18.336], [1.586, 4.202, 23.63], [3.334, 6.603, 21.623], [5.087, 1.394, 23.583], [5.135, 2.614, 19.98], [8.584, 6.641, 23.574], [4.91, 4.105, 17.987], [6.987, 6.122, 19.511], [10.334, 3.878, 21.815], [5.083, 8.013, 22.106], [1.585, 2.764, 22.103], [10.334, 5.35, 23.204], [9.158, 0.699, 15.424], [6.704, 1.297, 19.498], [6.265, 9.908, 16.522], [5.082, 2.763, 22.107], [6.832, 1.355, 21.623], [2.6, 10.444, 13.504], [6.955, 1.033, 13.521], [9.02, 5.264, 18.982], [6.331, 0.886, 14.67], [7.088, 4.335, 15.555], [9.42, 0.531, 14.166], [2.12, 9.45, 16.0], [5.611, 0.206, 15.656], [1.508, 5.479, 19.102], [1.871, 5.095, 17.804], [7.626, 4.146, 11.977], [5.976, 4.212, 16.305], [0.115, 7.585, 17.59], [8.418, 4.259, 16.055], [1.795, 5.361, 14.282], [9.861, 4.442, 13.274], [9.718, 7.635, 16.466], [0.061, 0.551, 13.452], [2.462, 5.535, 13.147], [7.01, 4.883, 12.951]]}, "structure_after_r2SCAN": {"cell_angstrom": [10.5, 10.5, 29.0], "elements": "O Si O Si O O O Si O O Si Si O O Si Si O Si O Si O O O O O O Si O O Si Si O Si O O O O O O O O O Si O Si Si Si Si O O O O O O O O Si Si O O O O Si Si O O Si O O O O Si O O Hf O Hf O O O O O O O Hf Hf O Hf O O O O O O O O O O O Hf O Hf O O O Hf Hf O Hf O Hf O O O O Hf O O O O O Hf Hf Hf O Hf O Hf O O O O O Hf Hf O Hf Hf Hf O Hf O Hf O O B O O B B O B O B O O O O O O B O B B", "tags": "10011010111001110001011000111001110010000001100101111000100010110011111012112111111111122212211122222221211122212221212122211111222121122221112211111111111111111111", "positions_angstrom": [[4.906, 0.355, 11.729], [8.084, 5.656, 6.79], [2.458, 1.23, 7.986], [0.657, 1.47, 12.08], [4.093, 6.447, 10.191], [4.621, 7.228, 5.695], [2.506, 3.013, 10.026], [8.967, 0.831, 7.374], [3.49, 8.819, 11.443], [6.104, 8.045, 10.695], [2.887, 3.249, 11.574], [7.81, 8.662, 6.991], [7.625, 8.585, 8.624], [8.342, 6.696, 10.739], [3.228, 7.219, 11.359], [6.614, 9.223, 9.714], [8.011, 5.58, 8.418], [2.859, 3.557, 5.957], [8.404, 7.239, 6.463], [7.152, 7.247, 11.652], [5.014, 1.647, 7.432], [3.415, 6.683, 12.87], [9.808, 2.346, 11.867], [6.356, 9.006, 6.359], [0.539, 3.223, 8.154], [4.599, 8.04, 8.158], [5.521, 1.825, 11.481], [9.594, 4.467, 10.462], [10.929, 2.341, 17.699], [5.016, 5.669, 6.109], [3.93, 6.607, 8.584], [7.415, 10.242, 10.732], [1.216, 7.379, 9.394], [2.612, 4.767, 11.924], [9.648, 1.973, 6.425], [4.716, 5.544, 7.687], [1.054, 0.743, 10.68], [10.43, 6.488, 9.142], [6.643, 5.344, 6.025], [5.637, 10.237, 8.948], [2.336, 6.854, 8.342], [2.965, 3.714, 7.568], [6.07, 1.26, 8.58], [6.817, 1.86, 12.458], [4.045, 9.797, 12.588], [10.417, 3.417, 6.636], [4.815, 8.59, 6.629], [8.426, 9.711, 11.861], [9.85, 0.458, 8.668], [9.792, 9.536, 11.077], [8.415, 0.295, 13.182], [1.933, 2.334, 12.495], [1.677, 7.118, 10.91], [3.967, 4.629, 5.362], [7.546, 1.38, 7.932], [0.984, 8.976, 9.234], [3.705, 9.789, 14.944], [3.644, 0.997, 6.844], [3.87, 9.921, 6.414], [9.304, 4.615, 6.405], [4.438, 2.935, 11.881], [1.226, 3.705, 5.653], [9.081, 5.771, 9.656], [9.451, 3.937, 12.009], [8.76, 9.914, 6.586], [3.258, 1.998, 5.597], [0.154, 10.194, 9.843], [4.722, 8.979, 13.858], [5.946, 2.115, 9.945], [6.506, 6.112, 12.555], [7.882, 8.389, 12.575], [2.073, 2.758, 8.52], [2.632, 0.169, 18.859], [4.077, 9.092, 21.669], [9.29, 3.426, 17.954], [9.267, 7.565, 19.871], [2.324, 7.978, 21.954], [2.235, 7.895, 19.731], [3.901, 5.249, 17.522], [10.622, 6.739, 15.306], [4.378, 2.492, 17.659], [7.235, 7.162, 17.757], [5.605, 5.375, 19.438], [7.534, 4.244, 18.603], [4.101, 1.489, 19.289], [4.066, 6.612, 19.281], [4.814, -0.021, 15.929], [11.075, 0.065, 23.057], [9.324, 4.162, 23.483], [5.823, 4.162, 23.49], [4.17, 8.156, 17.922], [9.326, 1.356, 23.432], [2.327, 9.416, 23.481], [5.606, 0.103, 19.042], [8.1, 1.718, 17.61], [2.362, 2.503, 19.871], [11.074, 9.092, 21.668], [9.323, 9.414, 23.483], [5.824, 6.605, 23.433], [4.076, 5.312, 23.059], [11.072, 1.315, 21.472], [4.077, 0.061, 23.06], [2.322, 6.606, 23.426], [9.604, 8.657, 16.166], [2.321, 1.358, 23.43], [0.817, 1.321, 19.28], [10.957, 6.64, 19.367], [1.576, 4.675, 16.844], [7.575, 0.063, 23.059], [4.077, 3.842, 21.668], [9.323, 2.726, 21.957], [8.007, 9.846, 18.74], [7.571, 3.843, 21.67], [4.076, 1.315, 21.477], [5.825, 9.413, 23.486], [0.587, 4.901, 15.088], [7.569, 6.566, 21.477], [10.8, 10.144, 18.16], [7.572, 9.094, 21.667], [9.346, 2.23, 19.813], [11.074, 6.564, 21.473], [9.323, 7.978, 21.957], [7.573, 5.311, 23.061], [2.204, 9.023, 17.88], [5.863, 7.83, 19.875], [9.091, 10.335, 17.049], [7.6, 5.242, 14.459], [6.183, 8.828, 18.126], [2.327, 4.164, 23.483], [4.076, 6.565, 21.476], [5.828, 1.356, 23.435], [5.868, 2.565, 19.798], [9.326, 6.603, 23.427], [5.602, 3.999, 17.88], [7.649, 6.147, 19.357], [11.076, 3.84, 21.668], [5.825, 7.975, 21.958], [2.326, 2.726, 21.956], [11.076, 5.312, 23.056], [9.45, 0.849, 15.282], [7.395, 1.151, 19.396], [7.024, 9.851, 16.353], [5.824, 2.725, 21.96], [7.573, 1.317, 21.475], [3.049, 10.592, 13.641], [7.174, 1.058, 13.462], [9.741, 5.176, 18.935], [6.506, 0.913, 14.586], [7.764, 4.47, 15.576], [9.66, 0.543, 14.045], [2.565, 9.241, 15.917], [6.155, 0.062, 15.625], [2.223, 5.432, 19.035], [2.529, 5.018, 17.728], [7.87, 4.193, 12.325], [6.654, 4.02, 16.182], [0.744, 7.529, 17.479], [9.085, 4.221, 16.017], [2.383, 5.063, 14.29], [10.32, 4.517, 13.222], [10.457, 7.648, 16.29], [0.279, 0.451, 13.301], [2.806, 5.474, 13.1], [7.321, 5.146, 13.142]]}, "notes_on_the_results": {"known_limit": "The melt's height was fixed by an assumed volume for each oxide, mostly near its crystal's, so the added thickness largely repeats that input, and says little about which volumes suit a glass. Also, the blank's own HfO₂ opens about two Si–O–Si bridges a cell, and leaves about four more oxygens on one Si, so a gain in bridges against the blank needn't mean that a layer makes any. "}, "run_times": ["melt and quench of 2 cells with the learned potential PET-MAD, 64 runs (164 atoms): 2,351 to 4,803 s each on 4 vCPUs (AMD EPYC, Intel Xeon).", "r²SCAN relaxation, 128 runs (164 atoms): 96 to 655 s each on 16 vCPUs (AMD EPYC, Intel Xeon).", "HSE06 single point, 4 runs (164 atoms): 414 to 902 s each on 16 vCPUs (AMD EPYC, Intel Xeon)."]}